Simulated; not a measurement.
{"formula": "ZnGaAl4", "space_group": "Cmcm", "property": "orbital make-up of the electronic states", "method": {"name": "r²SCAN, with Löwdin's projections of the states", "program": "our DFT code", "known_error": "In our tests on 61 crystals, our DFT code and VASP agreed within 0.05 eV on a centre and 1 point on a share nine times in ten, but another choice of orbitals often changes a share by 10 to 60% of itself, and typically moves a centre by 0.1 eV, or by 0.3 for an early metal's d and 0.7 for a metal's p."}, "notes": ["Our DFT code projects the states on free atoms' orbitals, made orthogonal by Löwdin's method, and our own script averages over energy, so counts and shares are approximate.", "A shell's centre is the mean energy of the middle 80% of its filled states, over all its element's atoms, and its marks are the means around their 10% and 90% points. Its count includes its share of the bonds, so a formally empty shell has one too.", "In our tests against measurement (in arXiv:1505.05245 and arXiv:2007.11150), r²SCAN put the d states of Zn and Cd 1.6 to 3.2 eV too high.", "Energies are from the Fermi level, and states are counted down to −17 eV. A shell may have gaps between its marks, so its centre is a mean and needn't be a level. Weight in a distant band can pull a mark far out, and the centre too.", "Densities of states are of both spins, and are converged to about 5%, except beside narrow peaks and in dips. Those at the Fermi level are averaged over about 0.1 eV, so beside a steep edge they take in its tail.", "The rest of the states lies in shells that aren't named, such as most elements' outer s, or in no orbital, as between the atoms. Most metals' empty p shells aren't projected on, so their neighbours' counts and shares take in part of that weight."], "structure": {"cell": {"a": 3.888, "b": 18.832, "c": 5.545}, "sites": [["Zn", "4c", 0, 0.4239, 0.25], ["Ga", "4c", 0, 0.7254, 0.25], ["Al", "4a", 0, 0, 0], ["Al", "4c", 0, 0.5772, 0.25], ["Al", "8f", 0, 0.1534, 0.5036]], "relaxed_in": "r²SCAN", "starting_structure": "a calculated one from the Alexandria database"}, "values": {"filled_shells": {"Zn 3d": {"electrons_per_atom": 9.9, "centre_eV": -7.9, "lower_mark_eV": -8.1, "upper_mark_eV": -7.5}, "Ga 4s": {"electrons_per_atom": 1.2, "centre_eV": -5.71, "lower_mark_eV": -9.7, "upper_mark_eV": -1.1}, "Ga 4p": {"electrons_per_atom": 2.0, "centre_eV": -3.61, "lower_mark_eV": -8.4, "upper_mark_eV": -0.6}, "Al 3p": {"electrons_per_atom": 2.2, "centre_eV": -4.51, "lower_mark_eV": -9.0, "upper_mark_eV": -0.9}}, "states_at_the_fermi_level_per_eV_per_atom": 0.35, "mean_states_per_eV_per_atom_in_ranges_from_the_fermi_level": {"−1.5 to 0 eV": 0.35, "−0.3 to 0 eV": 0.37, "0 to 0.3 eV": 0.36, "0 to 1.5 eV": 0.37}, "shares_at_the_fermi_level_percent": {"Al 3p": 46, "Ga 4p": 17, "Ga 4s": 4, "Zn 3d": 1, "the rest": 32}, "states_at_the_fermi_level_per_eV_per_atom_of_its_element": {"Zn 3d": 0.016, "Ga 4s": 0.086, "Ga 4p": 0.36, "Al 3p": 0.24}}, "ground_state": {"method": "r²SCAN", "program": "our DFT code", "energy_above_hull_meV_per_atom": 90, "magnetic_order": "none"}, "notes_on_the_results": {"notes": ["Within 1.5 eV of the Fermi level the density of states, per eV and atom and averaged over about 0.1 eV, is highest (0.40) at +1.35 eV. Within 1.5 eV of the Fermi level it is lowest (0.32) at the lower end of that range."]}, "run_times": {"this_property": ["Our DFT code, r²SCAN single point with density of states (12 atoms, 567 k-points, 3,468-point k-mesh for the density of states): 46 s on 16 vCPUs (Intel Xeon)."]}}